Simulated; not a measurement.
{"formula": "TiPd14Sn", "space_group": "P4/mmm", "property": "orbital make-up of the electronic states", "method": {"name": "r²SCAN, with Löwdin's projections of the states", "program": "our DFT code", "known_error": "In our tests on 61 crystals, our DFT code and VASP agreed within 0.05 eV on a centre and 1 point on a share nine times in ten, but another choice of orbitals often changes a share by 10 to 60% of itself, and typically moves a centre by 0.1 eV, or by 0.3 for an early metal's d and 0.7 for a metal's p."}, "notes": ["Our DFT code projects the states on free atoms' orbitals, made orthogonal by Löwdin's method, and our own script averages over energy, so counts and shares are approximate.", "A shell's centre is the mean energy of the middle 80% of its filled states, over all its element's atoms, and its marks are the means around their 10% and 90% points. Its count includes its share of the bonds, so a formally empty shell has one too.", "Energies are from the Fermi level, and states are counted down to −12 eV, or −17 for Ti 3d, Sn 5s and Sn 5p. A shell may have gaps between its marks, so its centre is a mean and needn't be a level. Weight in a distant band can pull a mark far out, and the centre too.", "Densities of states are of both spins, and are converged to about 5%, except beside narrow peaks and in dips. Those at the Fermi level are averaged over about 0.1 eV, so beside a steep edge they take in its tail.", "The rest of the states lies in shells that aren't named, such as most elements' outer s, or in no orbital, as between the atoms. Most metals' empty p shells aren't projected on, so their neighbours' counts and shares take in part of that weight.", "These states are calculated without spin–orbit coupling, which would split Sn 5p."], "structure": {"cell": {"a": 5.591, "c": 7.761}, "sites": [["Ti", "1a", 0, 0, 0], ["Pd", "1b", 0, 0, 0.5], ["Pd", "1d", 0.5, 0.5, 0.5], ["Pd", "2e", 0, 0.5, 0.5], ["Pd", "2f", 0, 0.5, 0], ["Pd", "8r", 0.2462, 0.2462, 0.2461], ["Sn", "1c", 0.5, 0.5, 0]], "relaxed_in": "r²SCAN", "starting_structure": "a calculated one from the Alexandria database"}, "values": {"filled_shells": {"Ti 3d": {"electrons_per_atom": 2.6, "centre_eV": -2.64, "lower_mark_eV": -4.8, "upper_mark_eV": -0.6}, "Pd 4d": {"electrons_per_atom": 9.3, "centre_eV": -2.66, "lower_mark_eV": -4.7, "upper_mark_eV": -0.6}, "Sn 5s": {"electrons_per_atom": 1.3, "centre_eV": -8.37, "lower_mark_eV": -9.4, "upper_mark_eV": -2.1}, "Sn 5p": {"electrons_per_atom": 2.5, "centre_eV": -4.36, "lower_mark_eV": -5.9, "upper_mark_eV": -1.3}}, "states_at_the_fermi_level_per_eV_per_atom": 0.87, "mean_states_per_eV_per_atom_in_ranges_from_the_fermi_level": {"−1.5 to 0 eV": 1.5, "−0.3 to 0 eV": 1.21, "0 to 0.3 eV": 0.67, "0 to 1.5 eV": 0.55}, "shares_at_the_fermi_level_percent": {"Pd 4d": 82, "Ti 3d": 4, "Sn 5p": 3, "Sn 5s": 1, "the rest": 11}, "states_at_the_fermi_level_per_eV_per_atom_of_its_element": {"Ti 3d": 0.55, "Pd 4d": 0.81, "Sn 5s": 0.11, "Sn 5p": 0.37}}, "ground_state": {"method": "r²SCAN", "program": "our DFT code", "energy_above_hull_meV_per_atom": 35, "magnetic_order": "none"}, "notes_on_the_results": {"notes": ["Within 1.5 eV of the Fermi level the density of states, per eV and atom and averaged over about 0.1 eV, is highest (1.95) at the lower end of that range. Within 1.5 eV of the Fermi level it is lowest (0.38) at +0.40 eV."]}, "run_times": {"this_property": ["Our DFT code, r²SCAN single point with density of states (16 atoms, 245 k-points, 1,296-point k-mesh for the density of states): 39 s on 16 vCPUs (Intel Xeon)."]}}